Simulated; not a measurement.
{"stack_from_the_bottom_up": "CuAl(010) | 4 atomic planes of Ru(0001) | CuAl(010)", "subject": "The electrical resistance and the adhesion of a thin crystalline layer between two conductors, as at the floor of a via in a chip's wiring.", "series": ["Conductors on both sides of 4 atomic planes of Ru(0001) (what changes is the conductor, and with it the match of the lattices)"], "method": {"structure": "Plane-wave PAW r²SCAN in our DFT code, at 0 K, with a smooth cutoff centred on 450 eV and no spin–orbit coupling. The slab has 148 atoms and 68 Å², with vacuum beyond it and a dipole correction. Its crystals share one plane lattice, at which each bulk was relaxed along the normal. Each lead's outer planes keep that bulk's spacing, and the upper ones move as one block. The rest was relaxed with 12 k-points in the plane and 0.2 eV of Gaussian smearing, without spin.", "search": "The learned potentials PET-MAD-XS and PET-MAD proposed forms, in 900 relaxations and short anneals. Those varied each crystal's translation and twin, and the number of each lead's atoms at its face (by whole formula units), which come from or go to its bulk. 2 of 2 independent searches ended within 0.01 J/m² of PET-MAD's lowest. r²SCAN relaxed 6 forms, and the lowest that kept both leads' crystals whole is given. The faces, their terminations and orientation, and the repeat were chosen, and not searched. The interfaces were kept sharp, so mixing and reaction weren't tried.", "resistance": "Landauer transmission at zero bias between two semi-infinite perfect crystals, from plane-wave PAW DFT in our DFT code, in r²SCAN, PBEsol and LAK (the meta-GGA of Lebeda, Aschebrock and Kümmel), all on one structure. The junction's potential comes from a slab of 248 atoms, with about 15 Å or more of each crystal, k-points that span 38 Å or more, a Gaussian smearing of 0.1 eV and no search for lower electronic states. Each crystal's potential comes from a bulk run of its own. The plane waves fade out smoothly around 450 eV in r²SCAN, 360 eV in PBEsol and 570 eV in LAK. The conductance per area, G, is averaged over the electrons' energies at 300 K, with the atoms at rest, and is summed over 72 inequivalent k-points in r²SCAN, on a fixed mesh of 14×10. With G₁ and G₂ the perfect crystals' ballistic conductances, the specific resistance is 1/G − (1/G₁ + 1/G₂)/2, a formula that takes the arriving electrons' directions to be randomised. 1 fΩ m² is 10⁻¹⁵ Ω m².", "adhesion": "The work of adhesion parts two materials. A bare lead is left with a perfect, pure face, for which any atoms come from or go to its bulk, and a film stays on its other side. The stack has the same layers from both ends, so only its upper side was parted. Each half keeps the stack's plane lattice, and was shaken and relaxed by r²SCAN, with no search for reconstructions. The energies are single points with 28 k-points and 0.15 eV of smearing, extrapolated to none, each with a search for lower electronic states, which tries other magnetic orders in r²SCAN only. PBEsol and RPBE use r²SCAN's structures, scaled evenly to their own mean volume of the two leads."}, "checks_and_errors": {"resistance": "This method missed its lab check. On sharp joins of 27 pairs of elemental metals, the main method differed from the resistances measured in cold, mostly sputtered multilayers by a factor of 1.8 on average, with 16 too high, and several off by over threefold. A magnet counted by a quarter of the sum of its two spins' resistances. Without the 4 pairs that mix most in those samples the mean factor was 1.6. Where two pairs' measurements differ by over 75%, it ordered them rightly 83% of the time. Through a layer of h-BN it was many orders of magnitude under the one measurement, whose transferred sheet may not have been in clean contact. We found no usable measurement for a conducting liner, a residue or a compound's join. As a second code, SIESTA with TBtrans repeated 88 of our smaller junctions in PBEsol, on the same structures and by the same formula. Of those, 53 had a liner or residue, and 81 were drawn at random. It gave no result on 2 more. It hadn't finished 2 more. Our DFT code's whole resistance differed from SIESTA's by a median 1.9%, and by at most 17%.", "adhesion": "Works of adhesion missed our lab check, on 12 similar pairs, nearly all with Cu. Clean cells at 0 K differed from the measurements, most of which were made hot, by 99% of their size on average (10 too high).", "our_tests_of_these_stacks": "In 12 stacks, longer leads with refined k-points moved the resistance by under 4%, but by 9% through graphene. In eight, denser k-points moved the work by under 1%. Relaxing 4 Å more of each lead moved the work by up to 3%, and the resistance by up to 4% in six joins and by 5, 9 and 21% through three crystalline films. In 11 such stacks drawn at random, a search of twice the effort from another seed found a form over 0.01 J/m² lower once, by 0.08 J/m². The match matters more: Mo(001) | TiN(001) | Mo(001) had about three times the resistance and twice the adhesion with Mo[100] along TiN[110], atom for atom, as with their cube axes aligned, at 8:9 cells. ", "limits": "The film has no vacancies or grain boundaries, and its atoms are at rest, so it lacks a real film's own resistivity, and its resistance needn't rise with its thickness. A real liner is often amorphous, off its formula or oxidised. A small repeat has no widely spaced misfit dislocations, and fixes the crystals' orientation and strain."}, "layers_in_r²SCAN": {"lower CuAl": {"crystal": "space group C2/m", "axes_of_its_indices_A": [12.0, 4.1, 6.9], "surface_cells": 1, "principal_strains_in_the_plane_percent": [1.8, -0.6], "strain_along_the_normal_percent": -0.3}, "Ru": {"crystal": "hcp", "surface_cells": 11, "principal_strains_in_the_plane_percent": [1.3, -3.5], "height_from_its_lowest_atom_to_its_highest_A": 6.48, "mean_and_largest_distance_of_an_atom_from_its_crystal's_site_A": [0.04, 0.1], "least_angle_between_its_closest_rows_and_those_of_the_crystal_below_deg": 5}, "upper CuAl": {"crystal": "space group C2/m", "axes_of_its_indices_A": [12.0, 4.1, 6.9], "surface_cells": 1, "principal_strains_in_the_plane_percent": [1.8, -0.6], "strain_along_the_normal_percent": -0.3, "least_angle_between_its_closest_rows_and_those_of_the_crystal_below_deg": 5}, "atoms_added_to_the_lower_and_the_upper_lead's_perfect_face": [2, 2]}, "resistance": {"by_method": {"r²SCAN": {"specific_resistance_fOhm_m2": 3.59, "conductance_per_fOhm_m2": 0.1927, "perfect_crystal's_ballistic_conductance_per_fOhm_m2": 0.625, "percent_of_channels_reflected": 69.1, "change_in_the_resistance_on_every_other_k_point_percent": 0.5}, "PBEsol": {"specific_resistance_fOhm_m2": 3.45, "conductance_per_fOhm_m2": 0.1988, "perfect_crystal's_ballistic_conductance_per_fOhm_m2": 0.634, "percent_of_channels_reflected": 68.7, "change_in_the_resistance_on_every_other_k_point_percent": 0.9}, "LAK": {"specific_resistance_fOhm_m2": 3.63, "conductance_per_fOhm_m2": 0.191, "perfect_crystal's_ballistic_conductance_per_fOhm_m2": 0.623, "percent_of_channels_reflected": 69.3, "change_in_the_resistance_on_every_other_k_point_percent": 1.1}}, "range_across_methods_as_percent_of_their_mean": 5.0, "what_it_adds_to_a_via_of_10_by_10_nm_in_r²SCAN_ohm": 35.9}, "adhesion": {"Ru | upper CuAl": {"work_of_adhesion_J_m2": {"r²SCAN": 4.01, "PBEsol": 4.21, "RPBE": 3.37}, "work_functions_of_the_parted_faces_in_r²SCAN_eV": {"lower half": 5.03, "upper half": 4.74}}}, "other_low_forms": [{"r²SCAN_energy_over_the_given_form_J_m2": 0.004, "r²SCAN_specific_resistance_fOhm_m2": 3.92}], "with_copper_for_comparison": {"Cu(111) | 4 atomic planes of Ru(0001) | Cu(111)": {"specific_resistance_fOhm_m2": {"r²SCAN": 1.09, "PBEsol": 1.11, "LAK": 1.06}, "work_of_adhesion_J_m2": {"r²SCAN": 3.29, "PBEsol": 3.53, "RPBE": 2.54}}}, "bonds_and_charges_in_r²SCAN": {"lower CuAl | Ru": {"spacing_of_the_two_first_layers_A": 2.14, "their_ranges_of_heights_A": [0.27, 0.09], "pairs_of_the_two_materials": {"Al-Ru": {"shortest_A": 2.5, "within_3.19_A": {"per_nm2": 26.4, "mean_A": 2.6}}, "Cu-Ru": {"shortest_A": 2.62, "within_3.32_A": {"per_nm2": 22.0, "mean_A": 2.71}}}, "atoms_at_the_interface": {"lower CuAl": {"Cu": {"atoms": 5, "mean_bader_charge_e": -0.74}, "Al": {"atoms": 6, "mean_bader_charge_e": 1.64}}, "Ru": {"Ru": {"atoms": 11, "mean_bader_charge_e": -0.54}}}}, "Ru | upper CuAl": {"spacing_of_the_two_first_layers_A": 2.14, "their_ranges_of_heights_A": [0.09, 0.28], "pairs_of_the_two_materials": {"Ru-Al": {"shortest_A": 2.5, "within_3.19_A": {"per_nm2": 26.4, "mean_A": 2.6}}, "Ru-Cu": {"shortest_A": 2.62, "within_3.32_A": {"per_nm2": 22.0, "mean_A": 2.71}}}, "atoms_at_the_interface": {"Ru": {"Ru": {"atoms": 11, "mean_bader_charge_e": -0.55}}, "upper CuAl": {"Cu": {"atoms": 5, "mean_bader_charge_e": -0.74}, "Al": {"atoms": 6, "mean_bader_charge_e": 1.64}}}}, "the leads' deeper relaxed planes": {"lower CuAl": {"Cu": {"atoms": 11, "mean_bader_charge_e": -1.38}, "Al": {"atoms": 10, "mean_bader_charge_e": 1.49}}, "upper CuAl": {"Cu": {"atoms": 11, "mean_bader_charge_e": -1.38}, "Al": {"atoms": 10, "mean_bader_charge_e": 1.48}}}, "net_bader_charge_e_per_nm2": {"lower CuAl": 8.4, "Ru": -16.9, "upper CuAl": 8.5}}, "structure": {"about": "The relaxed slab. Its first 20 atoms and its next 20 are perfect crystal, which the lower and the upper lead continue.", "cell_A": [[6.9545, 0.0, 0.0], [0.1739, 9.7942, 0.0], [0.0, 0.0, 41.0]], "atoms_A": [["Cu", 2.406, 3.829, 8.527], ["Cu", 4.722, 5.966, 8.527], ["Cu", 0.157, 2.377, 8.527], ["Cu", 6.971, 7.417, 8.527], ["Cu", 0.087, 4.897, 8.527], ["Al", 2.659, 1.202, 8.527], ["Al", 4.469, 8.592, 8.527], ["Al", 4.882, 3.372, 8.527], ["Al", 2.246, 6.422, 8.527], ["Al", 0.0, 0.0, 8.527], ["Cu", 5.971, 8.726, 6.5], ["Cu", 1.158, 1.068, 6.5], ["Cu", 3.722, 7.274, 6.5], ["Cu", 3.407, 2.52, 6.5], ["Cu", 3.477, 0.0, 6.5], ["Al", 6.223, 6.099, 6.5], ["Al", 0.905, 3.695, 6.5], ["Al", 1.492, 8.27, 6.5], ["Al", 5.637, 1.525, 6.5], ["Al", 3.564, 4.897, 6.5], ["Al", 5.555, 6.868, 31.594], ["Al", 3.309, 0.446, 31.594], ["Al", 0.673, 3.495, 31.594], ["Al", 1.26, 8.07, 31.594], ["Al", 2.896, 5.665, 31.594], ["Cu", 5.468, 1.971, 31.594], ["Cu", 5.713, 9.245, 31.594], ["Cu", 5.398, 4.491, 31.594], ["Cu", 0.833, 0.902, 31.594], ["Cu", 3.149, 3.039, 31.594], ["Al", 1.991, 1.971, 33.621], ["Al", 6.873, 5.343, 33.621], ["Al", 4.237, 8.393, 33.621], ["Al", 4.65, 3.173, 33.621], ["Al", 6.287, 0.768, 33.621], ["Cu", 2.078, 6.868, 33.621], ["Cu", 2.149, 4.348, 33.621], ["Cu", 2.008, 9.388, 33.621], ["Cu", 4.398, 5.799, 33.621], ["Cu", 6.713, 7.936, 33.621], ["Cu", 5.907, 8.903, 14.648], ["Cu", 0.778, 0.915, 14.679], ["Cu", 3.781, 7.184, 14.66], ["Cu", 4.699, 1.032, 12.549], ["Cu", 3.28, 0.028, 14.621], ["Al", 6.324, 6.362, 14.78], ["Al", 2.614, 2.577, 14.895], ["Al", 1.453, 8.167, 14.731], ["Al", 5.239, 1.655, 14.836], ["Al", 4.259, 4.645, 14.795], ["Cu", 2.51, 3.901, 12.72], ["Cu", 4.774, 5.937, 12.64], ["Cu", 0.112, 2.357, 12.608], ["Cu", 6.947, 7.395, 12.58], ["Cu", 0.175, 4.92, 12.663], ["Al", 2.328, 1.206, 12.604], ["Al", 4.409, 8.438, 12.648], ["Al", 4.978, 3.49, 12.415], ["Al", 2.292, 6.484, 12.517], ["Al", 7.089, 9.732, 12.559], ["Cu", 5.918, 8.703, 10.567], ["Cu", 1.117, 1.055, 10.52], ["Cu", 3.717, 7.274, 10.552], ["Cu", 3.375, 2.508, 10.628], ["Cu", 3.608, 9.784, 10.584], ["Al", 6.221, 6.063, 10.569], ["Al", 0.947, 3.683, 10.608], ["Al", 1.46, 8.269, 10.544], ["Al", 5.629, 1.515, 10.358], ["Al", 3.547, 4.9, 10.55], ["Ru", 3.588, 1.469, 16.909], ["Ru", 1.034, 2.378, 16.906], ["Ru", 5.468, 3.304, 16.817], ["Ru", 2.93, 4.194, 16.904], ["Ru", 0.449, 5.093, 16.899], ["Ru", 4.882, 5.987, 16.876], ["Ru", 2.386, 6.846, 16.879], ["Ru", 6.837, 7.763, 16.879], ["Ru", 4.328, 8.634, 16.877], ["Ru", 1.839, 9.539, 16.89], ["Ru", 6.12, 0.575, 16.91], ["Ru", 5.103, 1.799, 18.994], ["Ru", 2.572, 2.687, 19.002], ["Ru", 7.003, 3.58, 18.996], ["Ru", 4.49, 4.468, 18.981], ["Ru", 1.967, 5.369, 19.011], ["Ru", 6.415, 6.259, 18.994], ["Ru", 3.899, 7.155, 18.992], ["Ru", 1.397, 8.038, 18.988], ["Ru", 5.837, 8.915, 19.009], ["Ru", 3.169, 0.004, 19.013], ["Ru", 0.656, 0.898, 19.035], ["Ru", 3.612, 1.495, 21.109], ["Ru", 1.089, 2.396, 21.139], ["Ru", 5.531, 3.284, 21.124], ["Ru", 3.007, 4.178, 21.118], ["Ru", 0.476, 5.065, 21.126], ["Ru", 4.922, 5.966, 21.085], ["Ru", 2.409, 6.861, 21.108], ["Ru", 6.87, 7.744, 21.111], ["Ru", 4.355, 8.621, 21.132], ["Ru", 1.853, 9.504, 21.129], ["Ru", 6.118, 0.606, 21.127], ["Ru", 5.129, 1.771, 23.222], ["Ru", 2.648, 2.67, 23.215], ["Ru", 0.111, 3.56, 23.301], ["Ru", 4.545, 4.486, 23.213], ["Ru", 1.991, 5.395, 23.212], ["Ru", 6.412, 6.29, 23.21], ["Ru", 3.913, 7.12, 23.23], ["Ru", 1.422, 8.025, 23.244], ["Ru", 5.87, 8.896, 23.242], ["Ru", 3.191, 0.018, 23.242], ["Ru", 0.695, 0.878, 23.244], ["Al", 0.099, 3.61, 14.818], ["Cu", 1.821, 5.421, 14.693], ["Cu", 6.788, 7.747, 25.477], ["Cu", 4.794, 5.953, 25.441], ["Cu", 1.964, 9.478, 25.461], ["Cu", 0.841, 5.854, 27.571], ["Cu", 2.291, 6.842, 25.499], ["Al", 6.209, 0.501, 25.341], ["Al", 2.973, 4.282, 25.223], ["Al", 4.292, 8.497, 25.388], ["Al", 0.345, 5.209, 25.28], ["Al", 1.321, 2.22, 25.327], ["Cu", 3.043, 2.962, 27.4], ["Cu", 0.787, 0.936, 27.482], ["Cu", 5.433, 4.509, 27.512], ["Cu", 5.741, 9.27, 27.539], ["Cu", 5.384, 1.949, 27.46], ["Al", 3.215, 5.651, 27.516], ["Al", 1.328, 8.23, 27.472], ["Al", 0.579, 3.388, 27.695], ["Al", 3.267, 0.386, 27.604], ["Al", 5.578, 6.934, 27.566], ["Cu", 6.768, 7.958, 29.551], ["Cu", 4.433, 5.812, 29.6], ["Cu", 2.014, 9.389, 29.57], ["Cu", 2.176, 4.361, 29.494], ["Cu", 2.12, 6.878, 29.536], ["Al", 6.29, 0.804, 29.551], ["Al", 4.606, 3.183, 29.513], ["Al", 4.27, 8.395, 29.579], ["Al", 6.876, 5.351, 29.761], ["Al", 2.005, 1.97, 29.571], ["Al", 5.488, 3.253, 25.302], ["Cu", 3.759, 1.444, 25.428]]}, "run_times": ["r²SCAN relaxation of a bulk crystal, in our DFT code, 2 runs (2 to 10 atoms): 7 to 211 s each on 8 vCPUs (AMD EPYC).", "r²SCAN relaxation of the bulk crystals on their common plane lattice, in our DFT code (10 atoms): 281 s on 16 vCPUs (AMD EPYC).", "search for the stack's forms with the learned potentials PET-MAD-XS and PET-MAD, 2 runs (148 atoms): 1,897 to 2,286 s each on 16 vCPUs (AMD EPYC).", "r²SCAN relaxation of the stack, in our DFT code, 6 runs (146 to 148 atoms): 27 to 38 s each on one H100.", "r²SCAN single point of a strained bulk crystal, in our DFT code (10 atoms): 327 s on 16 vCPUs (AMD EPYC).", "r²SCAN single point, in our DFT code, 2 runs (148 atoms): 62 to 85 s each on one H100.", "r²SCAN relaxation of one of the parted halves, in our DFT code, 2 runs (50 to 96 atoms): 151 to 1,341 s each on 16 vCPUs (Intel Xeon).", "r²SCAN single point, in our DFT code, 2 runs (50 to 96 atoms): 804 to 1,612 s each on 16 vCPUs (Intel Xeon).", "PBEsol relaxation of a bulk crystal, in our DFT code (10 atoms): 85 s on 16 vCPUs (AMD EPYC).", "PBEsol single point, in our DFT code, 2 runs (50 to 96 atoms): 364 to 1,461 s each on 16 vCPUs (Intel Xeon).", "RPBE relaxation of a bulk crystal, in our DFT code (10 atoms): 83 s on 16 vCPUs (AMD EPYC).", "RPBE single point, in our DFT code, 2 runs (50 to 96 atoms): 645 to 3,168 s each on 16 vCPUs (Intel Xeon).", "PBEsol single point, in our DFT code (148 atoms): 34 s on one H100.", "RPBE single point, in our DFT code (148 atoms): 36 s on one H100.", "PBEsol single point of a strained bulk crystal, in our DFT code (10 atoms): 485 s on 16 vCPUs (Intel Xeon).", "RPBE single point of a strained bulk crystal, in our DFT code, in which at least one calculation stopped for want of memory, 2 runs: 166 to 196 s each on 16 vCPUs (Intel Xeon, Intel Xeon Platinum 8488C).", "RPBE single point of a strained bulk crystal, in our DFT code (10 atoms): 106 s on 32 vCPUs (AMD EPYC).", "r²SCAN transmission in our DFT code, 2 runs (248 atoms): 91 to 95 s each on one H100.", "PBEsol transmission in our DFT code (248 atoms): 74 s on one H100.", "LAK transmission in our DFT code (248 atoms): 124 s on one H100."]}